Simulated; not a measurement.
{"formula": "LaY2Au2", "space_group": "P4/mbm", "property": "relaxed structure and formation energy", "method": {"name": "r²SCAN", "program": "our DFT code", "known_error": "On alloys and other crystals with few anions or none in our tests, it missed measured formation enthalpies by 0.05 eV per atom and volumes by 1.5% on average. Its competing phases and elements may have used any of our builds. Put on one zero, their energies agreed within 0.13 meV per atom in nine of ten, but about one magnetic run in fifty ended in another state."}, "notes": ["A learned potential took the relaxation's first steps, and DFT finished it. No distortion of lower symmetry was looked for, except any that an order of spins or orbitals brings, so the crystal may be unstable against one.", "The values with spin–orbit coupling rest on a further run, with no atom moved and the spins started along c. All the others leave it out. In our tests on six compounds, our DFT code and VASP differed by 0.01 eV per atom on average in the coupling's effect on the formation energy.", "The hull is built from a list of measured and predicted phases of these elements, in the same method. Most of those were relaxed by a learned potential and then loosely by DFT, which in a few left the potential's cell as it was.", "In our tests the cohesive energies of 22 transition metals missed by 0.4 eV per atom on average, and a compound carries its elements' errors in proportion.", "The states at the Fermi level are averaged over about 0.1 eV.", "The formation energy is relative to double hcp La, hcp Y (ferromagnetic in r²SCAN, unlike the real metal; the moments lower that metal by about 40 meV per Y atom) and fcc Au.", "Our list of phases has no other structure of this formula, so none was compared."], "caution": "Some of these results are doubtful; see the notes after them.", "structure": {"cell": {"a": 8.228, "c": 3.904}, "sites": [["La", "2a", 0, 0, 0], ["Y", "4h", 0.1592, 0.6592, 0.5], ["Au", "4g", 0.3707, 0.8707, 0]], "relaxed_in": "r²SCAN", "before_relaxation": {"source": "a calculated one from the Alexandria database", "space_group": "P4/mbm", "cell": {"a": 8.309, "c": 3.863}, "sites": [["La", "2a", 0, 0, 0], ["Y", "4h", 0.1609, 0.6609, 0.5], ["Au", "4g", 0.3703, 0.8703, 0]]}}, "values": {"formation_energy_eV_per_atom": -0.713, "energy_above_hull_meV_per_atom": 73, "cohesive_energy_eV_per_atom": 4.52, "band_gap_eV": 0.0, "states_at_fermi_level_per_eV_per_atom": 1.06, "unenhanced_sommerfeld_coefficient_mJ_per_K2_per_mol_of_atoms": 2.5, "density_g_per_cm3": 8.93, "volume_Å3_per_atom": 26.43, "magnetic_order": "antiferromagnetic", "kind_of_order_is_decided_in_this_method": true, "net_moment_μB_per_formula_unit": 0.0, "formation_energy_with_spin_orbit_eV_per_atom": -0.744, "band_gap_with_spin_orbit_eV": 0.0, "states_at_fermi_level_with_spin_orbit_per_eV_per_atom": 1.01, "dimensions_of_bonding": 3, "is_polar": false, "nearest_neighbours_Å": {"Au–Au": 3.01, "Y–Au": 3.08, "La–Au": 3.23}, "neighbours": {"La": "4 Au at 3.23 Å, 8 Y at 3.66 Å and 2 La at 3.90 Å", "Y": "6 Au (4 at 3.08 and 2 at 3.14 Å) and 4 La at 3.66 Å", "Au": "1 Au at 3.01 Å, 6 Y (4 at 3.08 and 2 at 3.14 Å) and 2 La at 3.23 Å"}, "shortest_distances_of_other_pairs_Å": {"Y–Y": 3.71}, "lowest_mixture_of_other_formulas": [{"formula": "Y2Au", "space_group": "Pnma", "share_of_atoms": 0.6, "formation_energy_eV_per_atom": -0.709, "structure_is_from": "the Materials Project"}, {"formula": "LaAu", "space_group": "Cmcm", "share_of_atoms": 0.4, "formation_energy_eV_per_atom": -0.9, "structure_is_from": "the Materials Project"}], "energy_above_that_mixture_meV_per_atom": 73}, "notes_on_the_results": {"notes": ["In a separate calculation of its elastic constants at 0 K, a strain lowered the structure's energy, so it came out mechanically unstable. These values are for it undistorted.", "DFT often gives a metal weak moments that the real one lacks, so this one's may not be real."]}, "run_times": {"relaxation_and_ground_state": ["The learned potential PET-MAD, first guess at the structure, which DFT may not use (10 atoms): 9 s on 4 vCPUs (AMD EPYC).", "Our DFT code, r²SCAN single point, 7 runs (10 atoms): from 12 s (126 k-points, light settings) to 24 s (144 k-points, spin-polarised, light settings) on 4 vCPUs (AMD EPYC), summing to 2.3 min.", "Our DFT code, r²SCAN single point, 9 runs (spin-polarised): from 16 s (10 atoms, 126 k-points, light settings) to 98 s (20 atoms, 200 k-points) on 16 vCPUs (AMD EPYC), summing to 5.1 min.", "Our DFT code, r²SCAN relaxation, 4 runs: from 11 s (10 atoms, 350 k-points, 4 steps) to 2.7 min (20 atoms, 200 k-points, spin-polarised, 5 steps) on 16 vCPUs (AMD EPYC), summing to 3.6 min.", "Our DFT code, r²SCAN single point with band energies (20 atoms, 200 k-points, bands at 54 k-points, spin-polarised): 1.9 min on 16 vCPUs (AMD EPYC).", "Our DFT code, r²SCAN single point with density of states (20 atoms, 36 k-points, 288-point k-mesh for the density of states, spin-polarised): 36 s on 16 vCPUs (AMD EPYC).", "Our DFT code, r²SCAN+SOC single point with density of states (20 atoms, 36 k-points, 288-point k-mesh for the density of states): 2.1 min on 16 vCPUs (AMD EPYC).", "Together these used 3.7 vCPU-hours."]}}